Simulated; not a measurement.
{"formula": "Zr2CuAl4", "space_group": "Cmcm", "property": "Bader charges", "method": {"name": "r²SCAN, with Bader's analysis of the density", "program": "our DFT code", "known_error": "In our tests on over 100 crystals, our DFT code's and VASP's mean charges of an element differed by 0.01 e in the median, and by about 0.3 e at most, in perchlorates, where our DFT code's match a calculation with all the electrons."}, "notes": ["Sites are numbered by element in the order of the structure's list, and are given only where an element's atoms differ by 0.05 e or more.", "A Bader charge is not an oxidation state: in a salt it's usually smaller, and in an alloy it also counts how the atoms share the space.", "Our own script averages the atoms' charges, and gives any maximum of the density on a bond between two like atoms of a non-metal or metalloid to those atoms.", "Electrons between the atoms, as in an electride, count as an atom's unless the density has a maximum there."], "structure": {"cell": {"a": 6.76, "b": 17.76, "c": 3.984}, "sites": [["Zr", "4c", 0, 0.0746, 0.25], ["Zr", "4c", 0, 0.644, 0.25], ["Cu", "4c", 0, 0.2363, 0.25], ["Al", "8g", 0.1922, 0.8094, 0.25], ["Al", "8g", 0.1992, 0.4534, 0.25]], "relaxed_in": "r²SCAN", "starting_structure": "a calculated one from the Alexandria database"}, "values": {"mean_charges_e": {"Zr": 1.22, "Cu": -2.5, "Al": 0.02}, "charges_of_unlike_sites_e": {"Zr1": 1.17, "Zr2": 1.26, "Al1": 0.71, "Al2": -0.67}, "mean_basin_volumes_Å3": {"Zr": 16.3, "Cu": 23.3, "Al": 15.9}}, "ground_state": {"method": "r²SCAN", "program": "our DFT code", "energy_above_hull_meV_per_atom": 57, "magnetic_order": "none"}, "run_times": {"this_property": ["Our DFT code, r²SCAN single point with Bader charges (14 atoms, 360 k-points): 18 s on 16 vCPUs (AMD EPYC)."]}}